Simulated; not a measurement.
{"formula": "V3Ge", "space_group": "Pm-3n", "property": "the elastic constants, and the bulk, shear and Young's moduli", "method": {"name": "small strains, starting from the crystal as relaxed in SCAN", "program": "VASP 6.6.1", "run_in": "SCAN", "as_run": ["VASP strained the relaxed crystal, in SCAN."], "in_general": "The cell is strained slightly along each independent direction, its atoms are relaxed, and the elastic constants are read from the stresses, in the ground state's own method and magnetic order. The moduli are Hill's means for a dense polycrystal at 0 K. They say how a perfect crystal gives at first, and nothing of when it yields or breaks. Our DFT code, VASP or ABINIT gives the forces and stresses, and our own scripts fit the constants to them. Outside our DFT code they also relax the atoms, and they correct VASP's stress for its cutoff."}, "notes": ["VASP strained the relaxed crystal, in SCAN."], "values": {"bulk_modulus_in_GPa": 200, "shear_modulus_in_GPa": 66, "Young's_modulus_in_GPa": 178}, "structure": {"cell": {"a": 4.718}, "sites": [["V", "6c", 0.25, 0, 0.5], ["Ge", "2a", 0, 0, 0]], "relaxed_in": "SCAN", "starting_structure": "a measured one from the Crystallography Open Database"}, "notes_on_the_results": {"notes": ["Elastic constants in GPa (atoms relaxed under strains of about 2%): C₁₁ = 309, C₁₂ = 145, C₄₄ = 57.1.", "A polycrystal, by Hill's mean: bulk modulus 200 GPa, shear modulus 66.0 GPa, Young's modulus 178 GPa, Poisson's ratio 0.35."]}, "run_times": {"this_calculation": ["The learned potential PET-OMat, finite-difference Hessian to precondition DFT's relaxation, 3 runs (8 atoms): 1 to 12 s each on 4 vCPUs (AMD EPYC), summing to 25 s.", "VASP, SCAN relaxation in a fixed cell for the elastic constants, 2 runs (8 atoms, 14×14×14 k-mesh, spin-polarised): 63 min (4 steps) and 1.7 h (5 steps) on 32 vCPUs.", "VASP, SCAN relaxation in a fixed cell for the elastic constants (8 atoms, 14×14×14 k-mesh, spin-polarised, 1 step): 13 min on 16 vCPUs (Intel Xeon).", "Together these used 91 vCPU-hours."]}}